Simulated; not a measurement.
{"formula": "Li5VO4", "space_group": "P-1", "property": "magnetic ordering temperature, exchange couplings and magnons", "method": {"name": "r²SCAN linear response, with a classical Monte Carlo", "program": "The DFT code and UppASD 6.0.2"}, "notes": ["The spins are turned slightly, with all the electrons free to relax, and the energy is mapped on E = −Σ J e·e over pairs of unit vectors, so a positive J favours parallel spins.", "The magnons are from linear spin-wave theory without anisotropy.", "The response leaves out the U with which the crystal was relaxed.", "The Curie–Weiss temperature is much rougher than an ordering temperature, and can have the wrong sign where couplings compete.", "A coupling's neighbours are the number of such pairs that an atom of its first site has, on average.", "With the same couplings, quantum spins S would have mean-field and Curie–Weiss temperatures (S + 1)/S times as large as these classical ones.", "The remaining notes are on the crystal's structure and ground state.", "In our tests on oxides, the gap in r²SCAN with a U missed measured ones by 0.5 eV on average, and was about as often too wide as too narrow.", "r²SCAN+U can choose the wrong magnetic order, or give one to a crystal that really has none.", "With a U, an order of the d orbitals can distort a crystal far more than it really does."], "caution": "Some of these results are doubtful; see the notes after them.", "structure": {"cell": {"a": 3.106, "b": 5.05, "c": 5.261, "alpha": 88.12, "beta": 88.49, "gamma": 88.94}, "sites": [["Li", "1a", 0, 0, 0], ["Li", "2i", 0.0057, 0.6224, 0.6753], ["Li", "2i", 0.4966, 0.6575, 0.1522], ["V", "1f", 0.5, 0, 0.5], ["O", "2i", 0.0128, 0.225, 0.6595], ["O", "2i", 0.4962, 0.7554, 0.8101]], "relaxed_in": "r²SCAN+U (U = 1 eV on V)", "starting_structure": "a calculated one from the Open Quantum Materials Database"}, "values": {"neel_temperature_K": null, "mean_field_temperature_K": 152, "curie_weiss_temperature_K": -148, "model_keeps_the_order": true, "magnon_bandwidth_meV": 41, "fastest_magnon_speed_km_per_s": 19, "slowest_magnon_speed_km_per_s": 1.2, "mean_spins_with_what_they_induce_μB": {"V": 1.94}, "chief_couplings": [{"pair": "V–V", "distance_Å": 3.11, "neighbours": 2, "spins": "opposed", "J_meV": -19.2}, {"pair": "V–V", "distance_Å": 5.98, "neighbours": 2, "spins": "opposed", "J_meV": 0.08}, {"pair": "V–V", "distance_Å": 6.18, "neighbours": 2, "spins": "opposed", "J_meV": -0.2}, {"pair": "V–V", "distance_Å": 6.21, "neighbours": 2, "spins": "parallel", "J_meV": 0.16}]}, "ground_state": {"method": "r²SCAN+U", "program": "dft", "energy_above_hull_meV_per_atom": 29, "magnetic_order": "antiferromagnetic"}, "notes_on_the_results": {"notes": ["In this calculation it is an insulator.", "All of one atom's couplings add up to: V +39.3 meV. In such a sum each counts as positive where it favours this order. The model fades them out between 7 and 14 Å, and each sum is of the faded ones, though the chief couplings are given whole. In the model, parallel spins lie 39 meV per spin above this order, with the structure held.", "In the model this order is stable against every small turn, so no spiral, canting or other order lies lower.", "In a classical Monte Carlo (UppASD) it orders at 23 K, against 152 K in mean field. Its couplings of over a twentieth of the strongest join the spins only into chains. The Monte Carlo's figure then rests on what little holds the order together, and on the shape of the sample that was simulated, so it isn't given as a value. Whether and where the real crystal orders would also depend on quantum fluctuations and on the anisotropy, which is left out.", "The response is on a k-mesh of 108 points, with a smearing of 0.05 eV.", "The remaining notes are on the crystal's structure and ground state.", "The crystal's relaxation began in space group P2/m with 10 atoms in the primitive cell, and didn't keep that symmetry."]}, "run_times": {"this_property": ["r²SCAN single point (20 atoms, 90 k-points, spin-polarised, light settings): 16 s on 16 vCPUs (Intel Xeon).", "r²SCAN single point with exchange couplings (20 atoms, 108 k-points, spin-polarised): 2.7 min on 16 vCPUs (Intel Xeon).", "UppASD, classical Heisenberg Monte Carlo temperature scan with the model's ground state and spin waves (2 spins and 138 couplings per cell, supercells of some thousands of spins): 2.8 min on 2 vCPUs (AMD EPYC).", "Together these used 53 vCPU-minutes."]}}